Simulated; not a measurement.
{"formula": "UZr2S6", "space_group": "P-31m", "property": "refractive index and optical absorption", "method": {"name": "r²SCAN+rVV10 by independent particles, moved to HSE06's gap, without excitons, local fields, phonons or spin–orbit coupling", "program": "dft", "known_error": "We have no test on magnets, and in our tests on 54 other crystals with direct gaps over 1.2 eV, it missed the refractive index measured below the gap by 3% on average."}, "notes": ["Spin–orbit coupling, which is left out, splits a partly filled f shell, and may change the gap and this spectrum markedly.", "The onsets share the error of HSE06's gap. We have no test on such magnets, and in our tests on four magnetic dioxides of actinides HSE06 missed the measured gap by 0.3 eV on average.", "The remaining notes are on the crystal's structure and ground state.", "A partly filled 5f shell has several states in r²SCAN, and a calculation can end in one that is up to 0.1 eV per atom above the lowest, with another gap and another ranking of the magnetic orders.", "The ground state's moments on uranium are the spins alone, without the orbital moments that spin–orbit coupling brings. The real moments on uranium, and their order, may be quite different, or they may vanish.", "r²SCAN puts the filled 5f levels of uranium too high and the empty ones too low, so the real gap may be much wider than r²SCAN's.", "r²SCAN+rVV10 can choose the wrong magnetic order, or give one to a crystal that really has none."], "caution": "Some of these results are doubtful; see the notes after them.", "structure": {"cell": {"a": 6.59, "c": 5.827}, "sites": [["U", "1a", 0, 0, 0], ["Zr", "2c", "1/3", "2/3", 0], ["S", "6k", 0.3461, 0, 0.2425]], "relaxed_in": "r²SCAN+rVV10", "starting_structure": "a calculated one from the Alexandria database"}, "values": {"refractive_index_at_long_wavelengths": 2.69, "electronic_permittivity": 7.24, "refractive_index_at_589_nm": 3.38, "refractive_index_at_589_nm_by_polarisation": {"across c": 3.77, "along c": 2.41}, "birefringence_at_long_wavelengths": 0.613, "birefringence_at_589_nm": 1.787, "abbe_number": null, "onset_of_direct_absorption_at_1_per_μm_eV": 1.96, "onset_above_band_gap_eV": 0.28, "onset_of_direct_absorption_at_10_per_μm_eV": 2.18, "direct_absorption_at_589_nm_per_μm": 2.7, "efficiency_of_an_ideal_solar_cell_0.5_μm_thick_by_direct_absorption_percent": 21.3}, "ground_state": {"method": "r²SCAN+rVV10", "program": "dft", "energy_above_hull_meV_per_atom": 50, "magnetic_order": "antiferromagnetic"}, "notes_on_the_results": {"notes": ["Every transition is moved up by 1.44 eV, which makes the least direct gap 1.74 eV, as in HSE06. The band gap in HSE06 is 1.68 eV, and without phonons nothing is absorbed between the two.", "The transition across r²SCAN+rVV10's least direct gap is forbidden or nearly so: its Kane energy 2|p|²/m is under 0.01 eV. The first transition at that point whose mean Kane energy is 1 eV or more lies 2.19 eV higher.", "Some polarisation reaches 1 per μm at 1.93 eV, and at 2.02 eV all of them do, a spread of 0.09 eV. By axis, it is first reached at 1.94 eV across c and 2.01 eV along c.", "Up to 9 eV, the mean ε₂, smoothed by 0.1 eV, has peaks of 5.4 at 2.5 eV, 11 at 4.6 eV and 8.2 at 7.3 eV.", "Light of 589 nm lies above the direct gap, so the index there is the real part of a complex one, which we haven't tested and which can change fast with the wavelength. The mean index doesn't rise from 656 nm to 486, where it is 3.07 and 2.48, so it has no Abbe number.", "Sunlight (AM1.5G) offers 23.1 mA/cm² above the band gap of 1.68 eV, of which a film 500 nm thick on a mirror, with no reflection at its front, absorbs 16.8 by direct transitions. With only the radiative loss of a perfect absorber with that gap, a film's efficiency would be 21.3%. That is as uncertain as the absorption near the edge.", "The shift exceeds the gap that it corrects, so the strength of the absorption near the edge is uncertain. Where that absorption is strong, the index is uncertain too, even at long wavelengths. In a magnet one shift for all transitions is crude, and those within an ion's own shell, which colour many such crystals, are missing. Its magnetic order, with its orbitals, has less symmetry than the given structure, and so adds to any difference between polarisations. Domains, or warmth, would average that part out. Local fields would lower the index and the absorption most for light polarised perpendicular to its layers. In our tests on four layered semiconductors, that index less the one within the layers was 0.2 to 0.6 too high, so a large birefringence may be half the real one, and a small one many times too small or of the wrong sign. With uranium, spin–orbit coupling could lower the edge by anything from almost nothing to about 1.2 eV, and no value from this spectrum is corrected for that. If p, d or f levels of uranium form a band edge, spin–orbit coupling mixes them, which can brighten a weak or forbidden transition, though not one that parity forbids, and can shrink the spread between polarisations. r²SCAN+rVV10 misplaces the f levels of uranium, so the transitions from or to them are unreliable.", "The order of its spins splits polarisations that the given structure makes alike, so the spread of the onsets is unsure, and the birefringence may owe something to that order.", "The remaining notes are on the crystal's structure and ground state.", "In its magnetic order, a distortion strains the crystal by up to 0.4% and shifts atoms by up to 0.03 Å, which is averaged out in the structure that is given."]}, "run_times": {"this_property": ["HSE06 single point with band energies, 2 runs (18 atoms, 18 k-points, bands at 5 k-points, spin-polarised): 10 to 13 min each on 16 vCPUs.", "PBEsol+U single point, 2 runs (18 atoms, 12 k-points, spin-polarised): 24 to 64 s each on 4 vCPUs (Intel Xeon).", "PBEsol+U single point (18 atoms, 12 k-points, spin-polarised): 62 s on 16 vCPUs (Intel Xeon).", "PBEsol+U search for the lowest filling of the orbitals (18 atoms, 12 k-points, spin-polarised, light settings): 4.2 min on 4 vCPUs (Intel Xeon).", "r²SCAN+rVV10 single point with independent-particle optics, 2 runs (18 atoms, 192 k-points, spin-polarised): 86 s (1 k-point for the optics, 67 empty bands) and 29 min (125 empty bands, k·p interpolation between the k-points) on 16 vCPUs.", "Together these used 15 vCPU-hours."]}}